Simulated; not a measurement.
{"material": "amorphous Sn₇₁Al₁₅In₁₄ oxide", "family": "amorphous oxide semiconductors", "design": {"base": "Sn", "second": "Al", "second_percent": 15, "third": "In", "third_percent": 14, "fourth": null, "fourth_percent": 0}, "nominal_atomic_percent": {"Al": 5.25, "In": 4.9, "O": 64.97, "Sn": 24.87}, "method": "One cell of this glass, which learned potentials quenched from the melt and DFT then relaxed. One cell's values scatter about the glass's. Springs kept the hot anions from pairing. So fast a quench leaves more disorder than a real glass has, and the composition may really crystallise or unmix. VASP then calculated the cells in r²SCAN+rVV10 at one k-point, without spin. A cell counts as relaxed if no force is over 0.15 eV/Å. A learned potential proposes how the ions follow a strain or a field, and directions in which it slides are pinned. That can leave one cell's modulus a fifth too high. The moduli are Voigt's averages, an upper bound. Neighbours are counted within 1.32 times the cation's usual distance to its three nearest anions, and their means are over the cations. The mean bond length averages each kind of bond's median. The formation energy is from the elements' crystals and molecules, whose runs had their own cutoff and k-meshes, with no correction. The electrons' responses are plain r²SCAN's. The spectrum is of independent electrons on a finer mesh, with the empty bands raised by HSE06's shift. Tauc's line is fitted where α is 30,000 to 200,000 per cm, and no gap is given where it ends well below the cells' lowest transitions. The index is at 633 nm, from ε∞ in a finite field, with that spectrum's dispersion.", "check_against_measurements": {"summary": "Against measurements on dense films and bulk glasses of oxides and oxynitrides, this method's mean error, and its root-mean-square error in a change, were: density 1% low and 5% (45 cases); Young's modulus 18% low and 21% (29 cases); index 1% high and 3% (34 cases); dielectric constant κ 3% low and 37% (76 cases); Tauc gap 13% low and 23% (31 cases, and 1 with no value). Over amorphous materials of all sorts, they were 1% high and 2% for 50 bond lengths, and 1% high and 13% for 53 coordination numbers. No formation energy or thermal conductivity was compared.", "properties": {"density": {"bar": "met", "least_change_taken_as_resolved": "12%"}, "Young's modulus": {"bar": "missed, with an error in a change of 21% (23% among films), against a bar of 11% and 64% for predicting no change", "least_change_taken_as_resolved": "26%"}, "refractive index": {"bar": "missed, with an error in a change of 4.1% among films, against a bar of 3.5% and 19% for predicting no change", "least_change_taken_as_resolved": "7%"}, "dielectric constant κ": {"bar": "missed, with an error in a change of 37% (45% among films), against a bar of 15% and 90% for predicting no change", "least_change_taken_as_resolved": "57%"}, "mean bond length": {"bar": "missed, with an error in a change of 2.7% among films, against a bar of 2% and 22% for predicting no change", "least_change_taken_as_resolved": "4%"}, "mean coordination number": {"bar": "missed, with an error in a change of 13% (15% among films), against a bar of 10% and 69% for predicting no change", "least_change_taken_as_resolved": "17%"}}}, "atoms_in_the_cell": {"Al": 5, "In": 5, "O": 63, "Sn": 24}, "density_g_per_cm3": 6.311, "youngs_modulus_gpa": 145.401, "mean_coordination": 5.765, "mean_bond_length_angstrom": 2.058, "formation_energy_ev_per_atom": -1.932, "bulk_modulus_gpa": 119.993, "shear_modulus_gpa": 56.008, "failures": [], "structure_from_the_learned_potential": {"cubic_cell_side_angstrom": 10.644, "positions_angstrom": {"Al": [[9.809, 3.523, 1.2], [2.3, 0.405, 4.856], [0.491, 9.36, 9.539], [2.811, 6.381, 9.704], [1.821, 3.921, 7.731]], "In": [[7.977, 1.443, 2.857], [5.096, 2.67, 8.719], [2.941, 8.115, 6.688], [7.408, 5.284, 8.96], [7.352, 6.521, 6.039]], "O": [[9.203, 7.851, 1.316], [3.941, 7.681, 10.418], [3.337, 4.836, 3.258], [6.229, 8.096, 1.973], [7.179, 7.212, 7.953], [1.334, 10.369, 3.134], [1.903, 4.8, 9.322], [2.44, 2.463, 2.092], [1.114, 7.223, 10.053], [6.294, 10.432, 3.795], [6.065, 4.908, 5.57], [3.434, 5.459, 0.531], [6.618, 8.067, 4.884], [8.795, 0.798, 4.699], [2.905, 0.756, 6.661], [4.374, 2.868, 0.33], [1.237, 1.955, 4.679], [3.669, 1.534, 4.055], [5.673, 2.106, 6.699], [9.789, 2.994, 10.17], [1.658, 1.798, 10.464], [8.587, 1.806, 7.214], [10.137, 2.039, 2.157], [8.021, 3.244, 1.653], [0.37, 9.879, 0.695], [3.886, 6.765, 5.317], [8.616, 10.244, 2.085], [3.793, 9.678, 5.052], [8.248, 4.691, 7.109], [2.909, 4.011, 6.206], [9.522, 8.448, 9.215], [0.61, 5.196, 7.274], [9.46, 8.749, 4.24], [9.398, 5.757, 9.795], [0.972, 8.35, 7.7], [6.636, 10.088, 6.815], [6.338, 5.525, 0.05], [2.262, 9.961, 9.38], [6.121, 1.751, 1.794], [8.923, 9.488, 6.733], [3.997, 10.317, 1.168], [3.022, 2.762, 8.55], [4.852, 0.618, 8.919], [5.892, 4.98, 2.383], [7.045, 2.995, 9.602], [5.407, 4.667, 8.203], [9.438, 3.318, 5.225], [8.001, 10.637, 9.766], [9.293, 5.145, 1.988], [1.527, 7.861, 5.061], [3.858, 7.534, 2.741], [0.731, 10.518, 5.816], [6.371, 8.802, 9.981], [4.357, 9.052, 7.817], [8.571, 5.843, 4.48], [0.722, 2.486, 7.426], [3.26, 6.444, 7.95], [1.017, 5.024, 4.368], [0.923, 7.273, 2.387], [10.61, 0.319, 8.774], [9.617, 6.937, 6.51], [7.141, 3.004, 4.117], [0.77, 4.453, 1.108]], "Sn": [[2.474, 3.392, 4.228], [8.974, 1.612, 9.164], [7.709, 9.122, 8.358], [7.743, 9.784, 5.076], [10.447, 9.026, 2.504], [4.801, 0.169, 6.855], [7.651, 9.08, 0.834], [5.117, 8.769, 3.717], [2.36, 6.521, 3.771], [4.233, 1.39, 2.088], [10.481, 6.718, 8.422], [10.508, 6.298, 0.882], [7.317, 3.157, 6.113], [10.262, 1.612, 5.904], [4.38, 5.309, 6.626], [1.862, 1.102, 8.473], [7.698, 4.708, 3.159], [2.441, 3.665, 0.258], [6.238, 3.573, 0.77], [10.119, 5.117, 5.628], [4.253, 9.571, 9.865], [10.579, 8.697, 5.943], [4.99, 6.583, 1.223], [1.031, 0.98, 1.543]]}}, "structure_relaxed_by_dft": {"cubic_cell_side_angstrom": 10.631, "positions_angstrom": {"Al": [[9.801, 3.512, 1.205], [2.294, 0.395, 4.846], [0.496, 9.332, 9.526], [2.8, 6.38, 9.693], [1.812, 3.921, 7.718]], "In": [[7.949, 1.439, 2.859], [5.083, 2.667, 8.713], [2.936, 8.108, 6.685], [7.397, 5.284, 8.943], [7.328, 6.524, 6.025]], "O": [[9.189, 7.837, 1.314], [3.934, 7.667, 10.408], [3.344, 4.83, 3.257], [6.227, 8.079, 1.969], [7.155, 7.208, 7.943], [1.349, 10.356, 3.135], [1.875, 4.803, 9.312], [2.445, 2.459, 2.097], [1.112, 7.225, 10.047], [6.28, 10.437, 3.778], [6.052, 4.9, 5.555], [3.428, 5.447, 0.524], [6.591, 8.069, 4.868], [8.767, 0.809, 4.701], [2.893, 0.731, 6.663], [4.372, 2.865, 0.322], [1.236, 1.952, 4.676], [3.678, 1.538, 4.072], [5.663, 2.104, 6.693], [9.808, 2.983, 10.16], [1.684, 1.78, 10.455], [8.572, 1.815, 7.204], [10.13, 2.033, 2.168], [8.013, 3.235, 1.642], [0.373, 9.861, 0.699], [3.878, 6.758, 5.311], [8.604, 10.236, 2.086], [3.778, 9.671, 5.024], [8.24, 4.687, 7.094], [2.905, 4.001, 6.195], [9.508, 8.431, 9.2], [0.613, 5.194, 7.248], [9.449, 8.74, 4.236], [9.383, 5.741, 9.785], [0.972, 8.341, 7.704], [6.63, 10.091, 6.805], [6.338, 5.521, 0.051], [2.267, 9.939, 9.375], [6.117, 1.727, 1.764], [8.91, 9.481, 6.727], [4.025, 10.284, 1.194], [3.007, 2.768, 8.541], [4.838, 0.618, 8.915], [5.872, 4.966, 2.382], [7.051, 2.988, 9.582], [5.405, 4.661, 8.188], [9.427, 3.321, 5.196], [7.988, 10.627, 9.758], [9.288, 5.136, 1.995], [1.52, 7.852, 5.057], [3.846, 7.518, 2.731], [0.723, 10.505, 5.801], [6.357, 8.789, 9.971], [4.361, 9.036, 7.804], [8.553, 5.856, 4.466], [0.717, 2.485, 7.413], [3.259, 6.432, 7.944], [1.012, 5.021, 4.355], [0.926, 7.263, 2.386], [10.596, 0.315, 8.769], [9.598, 6.934, 6.508], [7.112, 3.002, 4.106], [0.777, 4.438, 1.117]], "Sn": [[2.469, 3.387, 4.215], [8.956, 1.62, 9.155], [7.7, 9.112, 8.349], [7.732, 9.773, 5.065], [10.439, 9.012, 2.506], [4.795, 0.171, 6.847], [7.648, 9.067, 0.833], [5.102, 8.774, 3.684], [2.357, 6.514, 3.767], [4.237, 1.379, 2.112], [10.473, 6.697, 8.415], [10.498, 6.285, 0.888], [7.301, 3.154, 6.099], [10.243, 1.615, 5.893], [4.373, 5.301, 6.612], [1.858, 1.094, 8.463], [7.685, 4.705, 3.151], [2.441, 3.658, 0.25], [6.234, 3.565, 0.762], [10.096, 5.121, 5.611], [4.252, 9.553, 9.856], [10.565, 8.685, 5.946], [4.983, 6.569, 1.219], [1.031, 0.976, 1.542]]}}, "run_times": ["melt and quench on the learned potential PET-MAD-S 1.6 (with VASP's single points, to correct its pressure), 6 runs (97 to 100 atoms): 3,211 to 4,502 s each on 16 vCPUs (AMD EPYC).", "r²SCAN+rVV10 relaxation in VASP, 6 runs (97 to 100 atoms): 504 to 2,199 s each on 16 vCPUs (AMD EPYC, Intel Xeon).", "r²SCAN response to a field in VASP, 4 runs (100 atoms): 1,885 to 2,504 s each on 16 vCPUs (AMD EPYC).", "r²SCAN+rVV10 force constants in VASP, 4 runs (100 atoms): 647 to 1,029 s each on 16 vCPUs (AMD EPYC, Intel Xeon).", "r²SCAN+rVV10 elastic constants in VASP, 6 runs (97 to 100 atoms): 1,215 to 2,056 s each on 16 vCPUs (AMD EPYC, Intel Xeon).", "HSE06 levels in VASP, 4 runs (100 atoms): 299 to 450 s each on 16 vCPUs (AMD EPYC, Intel Xeon).", "r²SCAN optical spectrum in VASP, 4 runs (100 atoms): 1,248 to 2,234 s each on 16 vCPUs (AMD EPYC, Intel Xeon)."]}